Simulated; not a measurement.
{"formula": "Mn6Fe7", "space_group": "R-3m", "property": "plasma frequency and Fermi velocity", "method": {"name": "r²SCAN", "program": "The DFT code and BoltzTraP2 26.3.1", "known_error": "In our tests on 28 metals, its plasma frequencies missed the measured ones by 13% in the median and were mostly too high, most of all in the magnets Fe and FeSn, at 1.7 and 2.6 times the measured."}, "notes": ["BoltzTraP2 interpolated the bands from 515 irreducible k-points. The sums over the Fermi surface are at 300 K, without spin–orbit coupling. The plasma frequency is Drude's, unscreened. All electrons are taken to have one mean free path λ, which isn't calculated. Correlations that make electrons heavier are left out.", "These are the figures of the magnetic order that is given, and can change much with that order.", "The remaining notes are on the crystal's structure and ground state.", "r²SCAN puts the magnetic metals Cr, Fe and Co too low in energy beside many of their compounds, so one that has been made can seem unstable, most of all where that element is among its competing phases.", "r²SCAN can give a metal moments that are too large, or that the real one lacks, and can choose the wrong order.", "r²SCAN's large moments on Mn made several metals' volumes over 5% too large in our tests."], "structure": {"cell": {"a": 4.737, "c": 25.777}, "sites": [["Mn", "6c", 0, 0, 0.1651], ["Mn", "6c", 0, 0, 0.3494], ["Mn", "6c", 0, 0, 0.4534], ["Fe", "3a", 0, 0, 0], ["Fe", "18h", 0.1646, 0.8354, 0.743]], "relaxed_in": "r²SCAN", "starting_structure": "a calculated one from the Alexandria database"}, "values": {"plasma_frequency_eV": 1.96, "rms_fermi_velocity_1e5_m_per_s": 1.89, "resistivity_times_mean_free_path_1e-16_ohm_m2": 28.1, "lowest_plasma_frequency_eV": 0.85, "highest_plasma_frequency_eV": 2.32, "resistivity_times_mean_free_path_along_best_axis_1e-16_ohm_m2": 20.0, "resistivity_times_mean_free_path_along_worst_axis_1e-16_ohm_m2": 149}, "ground_state": {"method": "r²SCAN", "program": "dft", "energy_above_hull_meV_per_atom": 35, "magnetic_order": "antiferromagnetic"}, "notes_on_the_results": {"notes": ["The plasma frequency is 2.32 eV in the ab plane and 0.85 along c, with a root mean square of 1.96. On their own k-mesh, these sums have 0.53 states per eV and atom at the Fermi level.", "The resistivity times λ is 20.0 × 10⁻¹⁶ Ω m² in the ab plane and 149 along c, with a harmonic mean of 28.1."]}, "run_times": {"this_property": ["r²SCAN single point with band energies, 12 runs (26 atoms, 289 k-points, spin-polarised): from 32 s (bands at 30 k-points) to 1.7 min (bands at 172 k-points) on 16 vCPUs (AMD EPYC), summing to 17 min.", "BoltzTraP2, band interpolation and Boltzmann transport, 4 runs (26 atoms): from 4 s (30 bands, 72 irreducible k-points) to 7 s (30 bands, 515 irreducible k-points) on 4 vCPUs (AMD EPYC), summing to 21 s.", "Together these used 4.4 vCPU-hours."]}}